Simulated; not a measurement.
{"formula": "Sr2MnMoO6", "space_group": "P2_1/c", "property": "dielectric response", "method": {"name": "r²SCAN+U (U = 1.7 eV on Mn and 2.7 eV on Mo) finite displacements for the vibrations and the Born charges, by forces and Berry phases, and HSE06 perturbation theory for the electronic permittivity, at 0 K, in its magnetic order", "program": "dft", "known_error": "In our tests of this method on magnetic insulators in which HSE06 gave a value, most of them with a U, the electronic permittivity was typically 5% from the measured one (12 crystals, whose mean errors reached 10%), and the static one typically 7% (15, many measured at room temperature, whose mean errors reached 21%)."}, "notes": ["Perturbation theory here doesn't take r²SCAN with spin, so the electronic permittivity is HSE06's, on the same structure.", "The indices and the reflectance, at normal incidence, hold well below the gap and above the vibrations, and the polarisability is by Clausius and Mossotti's relation. A single permittivity is a mean over directions, and the single index and the reflectance follow from the mean electronic permittivity. The principal indices are listed lowest first, and the birefringence is their spread.", "Tensors have x along a and y in the plane of a and b, and a Born tensor is that of the atom at its site's listed position, with a row for each direction of the field. An element's sites are numbered in the structure's order.", "The listed frequencies are harmonic, at Γ and transverse, with each degenerate set given once. Stability away from Γ wasn't calculated.", "The remaining notes are on the crystal's structure and ground state.", "In our tests on oxides of divalent Mn or Ni, the gap in r²SCAN with a U was mostly too narrow, by up to 1.8 eV.", "r²SCAN+U can choose the wrong magnetic order, or give one to a crystal that really has none."], "caution": "Some of these results are doubtful; see the notes after them.", "values": {"static_permittivity": 34.0, "electronic_permittivity": 4.81, "ionic_permittivity": 29.2, "refractive_index": 2.19, "principal_refractive_indices": [2.191, 2.194, 2.198], "birefringence": 0.008, "reflectance_below_the_gap": 0.14, "electronic_polarisability_Å3_per_formula_unit": 17.2, "static_permittivity_tensor": [[29.7, 0, -0.9], [0, 37.7, 0], [-0.9, 0, 34.8]], "electronic_permittivity_tensor": [[4.82, 0, -0.02], [0, 4.81, 0], [-0.02, 0, 4.81]], "born_charges_e": [{"site": "Sr", "mean": 2.55, "tensor": [[2.59, -0.13, -0.09], [-0.15, 2.53, 0.06], [0.06, 0.11, 2.52]]}, {"site": "Mn", "mean": 2.98, "tensor": [[2.97, -0.35, 0.51], [0.31, 2.98, 0.01], [-0.47, 0.1, 3.0]]}, {"site": "Mo", "mean": 7.94, "tensor": [[7.91, 0.17, 0.3], [-0.31, 7.92, -0.1], [-0.4, 0.06, 7.99]]}, {"site": "O1", "mean": -2.67, "tensor": [[-1.91, 0.01, -0.51], [-0.07, -1.75, 0.12], [-0.19, 0.06, -4.34]]}, {"site": "O2", "mean": -2.66, "tensor": [[-3.29, 1.34, 0.09], [1.13, -2.85, -0.07], [0.29, -0.19, -1.83]]}, {"site": "O3", "mean": -2.68, "tensor": [[-2.83, -1.11, 0.1], [-1.38, -3.37, 0.18], [0.27, 0.33, -1.85]]}], "infrared_active_frequencies_cm-1": [87, 87, 96, 124, 133, 138, 145, 146, 156, 174, 184, 189, 190, 202, 205, 231, 232, 244, 255, 281, 301, 318, 329, 336, 374, 386, 435, 554, 560, 568, 570, 575, 594], "permittivity_that_each_adds": [0.07, 0.33, 0.88, 2.67, 0.92, 2.31, 3.37, 0.49, 1.4, 2.76, 4.05, 2.25, 0.29, 0.03, 1.05, 0.34, 0.13, 0.24, 0.22, 0.17, 0.04, 0.95, 1.09, 1.32, 0.02, 0.01, 0.01, 0.02, 0.64, 0.0, 0.61, 0.55, 0.0], "other_optical_frequencies_cm-1": [91, 108, 110, 122, 131, 136, 145, 166, 167, 212, 237, 256, 380, 404, 427, 436, 442, 461, 523, 527, 527, 672, 751, 764], "highest_polar_longitudinal_frequency_cm-1": 740}, "structure": {"cell": {"a": 5.662, "b": 5.676, "c": 9.788, "beta": 125.23}, "sites": [["Sr", "4e", 0.2543, 0.0281, 0.7495], ["Mn", "2a", 0, 0, 0], ["Mo", "2d", 0.5, 0, 0.5], ["O", "4e", 0.2011, 0.0128, 0.2642], ["O", "4e", 0.2655, 0.7047, 0.0321], ["O", "4e", 0.3317, 0.2317, 0.034]], "relaxed_in": "r²SCAN+U (U = 1.7 eV on Mn and 2.7 eV on Mo)", "starting_structure": "a measured one from the Crystallography Open Database"}, "ground_state": {"method": "r²SCAN+U", "program": "dft", "energy_above_hull_meV_per_atom": 0, "magnetic_order": "antiferromagnetic"}, "notes_on_the_results": {"notes": ["Of the 29.2 that the ions add to the mean permittivity, 4.05 comes from the vibration at 184 cm⁻¹ (kinetic energy 61% Mn and 34% O), 3.37 from that at 145 cm⁻¹ (43% Sr, 34% O and 16% Mo) and 2.76 from that at 174 cm⁻¹ (55% Mn and 29% O). The lowest vibration that adds 0.1 or more is at 87 cm⁻¹ (79% Sr and 17% Mo), and adds 0.33. The polar vibrations' mean frequency, weighted by what each adds and taken over inverse squares, is 163 cm⁻¹.", "The lowest optical vibration's kinetic energy is 68% Sr, 18% Mo and 12% O, and the highest one's 100% O.", "Where the gap without exact exchange is narrow or closed, as it is here, HSE06's electronic permittivity can be far off.", "The structure's symmetry forbids piezoelectricity.", "For comparison, the crystal was relaxed again and calculated wholly in PBEsol, with a U of 3.9 eV on Mn and 4.38 eV on Mo. Its volume there is 1.0% smaller. That gives a mean electronic permittivity of 5.58 and a static one of 32.9, with the lowest vibration at 85 cm⁻¹. That relaxation, and any run in PBEsol with phonons or Berry phases, count in this record's times, but not in its values."]}, "run_times": {"this_property": ["r²SCAN+U finite-difference Γ-point phonons with their ground state (40 atoms, 48 k-points, spin-polarised): 64 min on 16 vCPUs (AMD EPYC).", "r²SCAN+U single point with Berry-phase polarisation, 28 runs (40 atoms, 112 k-points, spin-polarised): 4.4 to 19 min each on 16 vCPUs, summing to 4.6 h.", "r²SCAN+U single point with Berry-phase polarisation, 3 runs (40 atoms, 112 k-points, spin-polarised): 48 to 50 s each on one H100 GPU, summing to 2.4 min.", "HSE06 single point (40 atoms, 16 k-points, spin-polarised): 99 s on 16 vCPUs (AMD EPYC).", "HSE06 DFPT permittivity and Born charges with their ground state (40 atoms, 16 k-points, spin-polarised): 93 min on 32 vCPUs (Intel Xeon).", "PBEsol+U single point (40 atoms, 16 k-points, spin-polarised): 37 s on 4 vCPUs (AMD EPYC).", "PBEsol+U single point (40 atoms, 80 k-points, spin-polarised): 29 s on 16 vCPUs (AMD EPYC).", "PBEsol+U relaxation (40 atoms, 16 k-points, spin-polarised, 6 steps): 24 s on 16 vCPUs (AMD EPYC).", "PBEsol+U single point with band energies, 2 runs (40 atoms, 80 k-points, spin-polarised): 39 s (bands at 23 k-points) and 74 s (bands at 72 k-points) on 16 vCPUs (AMD EPYC).", "PBEsol+U DFPT Γ-point phonons, permittivity and Born charges with their ground state (40 atoms, 32 k-points, 128-point k-mesh for the field's response in a reduced basis, spin-polarised): 51 min on 32 vCPUs (AMD EPYC).", "Together these used 169 vCPU-hours and 2.4 min of an H100."]}}